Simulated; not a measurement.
{"formula": "Sc8PSe3S4", "space_group": "R-3m", "property": "orbital make-up of the electronic states", "method": {"name": "r²SCAN, with Löwdin's projections of the states", "program": "our DFT code", "known_error": "In our tests on 61 crystals, our DFT code and VASP agreed within 0.05 eV on a centre and 1 point on a share nine times in ten, but another choice of orbitals often changes a share by 10 to 60% of itself, and typically moves a centre by 0.1 eV, or by 0.3 for an early metal's d and 0.7 for a metal's p."}, "notes": ["Our DFT code projects the states on free atoms' orbitals, made orthogonal by Löwdin's method, and our own script averages over energy, so counts and shares are approximate.", "A shell's centre is the mean energy of the middle 80% of its filled states, over all its element's atoms, and its marks are the means around their 10% and 90% points. Its count includes its share of the bonds, so a formally empty shell has one too.", "Energies are from the Fermi level, and states are counted down to −17 eV. A shell may have gaps between its marks, so its centre is a mean and needn't be a level. Weight in a distant band can pull a mark far out, and the centre too.", "Densities of states are of both spins, and are converged to about 5%, except beside narrow peaks and in dips. Those at the Fermi level are averaged over about 0.1 eV, so beside a steep edge they take in its tail.", "The rest of the states lies in shells that aren't named, such as most elements' outer s, or in no orbital, as between the atoms. Most metals' empty p shells aren't projected on, so their neighbours' counts and shares take in part of that weight.", "The d shell of Sc is wide enough to take in part of the neighbours' states, so its weight in the filled states and at the Fermi level can be too high.", "These states are calculated without spin–orbit coupling, which would split Se 4p."], "values": {"filled_shells": {"Sc 3d": {"electrons_per_atom": 2.0, "centre_eV": -3.44, "lower_mark_eV": null, "upper_mark_eV": -0.3}, "P 3p": {"electrons_per_atom": 4.1, "centre_eV": -3.72, "lower_mark_eV": -5.7, "upper_mark_eV": -3.0}, "Se 4p": {"electrons_per_atom": 4.8, "centre_eV": -4.92, "lower_mark_eV": -6.5, "upper_mark_eV": -3.6}, "S 3p": {"electrons_per_atom": 4.8, "centre_eV": -5.65, "lower_mark_eV": -6.9, "upper_mark_eV": -4.3}}, "states_at_the_fermi_level_per_eV_per_atom": 0.48, "mean_states_per_eV_per_atom_in_ranges_from_the_fermi_level": {"−1.5 to 0 eV": 0.28, "−0.3 to 0 eV": 0.41, "0 to 0.3 eV": 0.52, "0 to 1.5 eV": 0.89}, "shares_at_the_fermi_level_percent": {"Sc 3d": 87, "Se 4p": 3, "S 3p": 2, "P 3p": 1, "the rest": 7}, "states_at_the_fermi_level_per_eV_per_atom_of_its_element": {"Sc 3d": 0.84, "P 3p": 0.053, "Se 4p": 0.075, "S 3p": 0.047}}, "structure": {"cell": {"a": 7.534, "c": 18.384}, "sites": [["Sc", "6c", 0, 0, 0.2407], ["Sc", "18h", 0.1571, 0.8429, 0.0867], ["P", "3a", 0, 0, 0], ["Se", "9e", 0.5, 0, 0], ["S", "3b", 0, 0, 0.5], ["S", "9d", 0.5, 0, 0.5]], "relaxed_in": "r²SCAN", "starting_structure": "a calculated one from the Alexandria database"}, "ground_state": {"method": "r²SCAN", "program": "our DFT code", "energy_above_hull_meV_per_atom": 32, "magnetic_order": "none"}, "notes_on_the_results": {"notes": ["Part of Sc 3d lies far down, among the s bands, which pull its lower mark down to −9.3 eV, so that isn't given as a value.", "Within 1.5 eV of the Fermi level the density of states, per eV and atom and averaged over about 0.1 eV, is highest (1.68) at the upper end of that range. Within 1.5 eV of the Fermi level it is lowest (0.092) at the lower end of that range."]}, "run_times": {"this_property": ["Our DFT code, r²SCAN single point with density of states (16 atoms, 6×6×6 k-mesh, 11×11×11 k-mesh for the density of states): 36 s on 16 vCPUs (AMD EPYC)."]}}